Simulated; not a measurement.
{"formula": "FrNaHgTe2", "space_group": "Cmme", "property": "relaxed structure and formation energy", "method": {"name": "r²SCAN+rVV10", "program": "dft", "known_error": "On compounds with a large volume per atom in our tests, it missed measured formation enthalpies by 0.06 eV per atom and volumes by 1.7% on average."}, "notes": ["A learned potential took the relaxation's first steps, and DFT finished it. No distortion of lower symmetry was looked for, except any that an order of spins or orbitals brings, so the crystal may be unstable against one.", "The values with spin–orbit coupling rest on a further run, with no atom moved. All the others leave it out.", "The hull is built from a list of measured and predicted phases of these elements, in the same method. Most of those were relaxed by a learned potential and then loosely by DFT, which in a few left the potential's cell as it was.", "Our list of phases has no other structure of this formula, so none was compared.", "Nearly all the compounds of Fr from which the hull is built are copies of like elements' compounds, so a missing competing phase is likelier than usual.", "Francium has no stable isotope, so this crystal is radioactive.", "The gap in r²SCAN+rVV10 is typically 20 to 30% too narrow, by our tests.", "With spin–orbit coupling a gap in r²SCAN+rVV10 is usually too narrow, so it needn't be nearer the real one than the gap without."], "structure": {"cell": {"a": 7.027, "b": 16.18, "c": 6.942}, "sites": [["Fr", "4g", 0, 0.25, 0.2658], ["Na", "4a", 0.25, 0, 0], ["Hg", "4d", 0, 0, 0.5], ["Te", "8m", 0, 0.1195, 0.7571]], "relaxed_in": "r²SCAN+rVV10", "before_relaxation": {"source": "a guess, made by putting other elements into another crystal's structure, with its cell estimated from like compounds, by learned potentials and a fit to DFT's volumes", "space_group": "Cmme", "cell": {"a": 7.262, "b": 16.377, "c": 7.062}, "sites": [["Fr", "4g", 0, 0.25, 0.2838], ["Na", "4a", 0.25, 0, 0], ["Hg", "4d", 0, 0, 0.5], ["Te", "8m", 0, 0.1189, 0.7576]]}}, "values": {"formation_energy_eV_per_atom": -0.844, "energy_above_hull_meV_per_atom": 0, "band_gap_eV": 2.0, "gap_is_direct": false, "least_direct_gap_eV": 2.09, "density_g_per_cm3": 5.91, "volume_Å3_per_atom": 39.47, "magnetic_order": "none", "formation_energy_with_spin_orbit_eV_per_atom": -0.849, "band_gap_with_spin_orbit_eV": 1.83, "least_direct_gap_with_spin_orbit_eV": 1.9, "dimensions_of_bonding": 3, "is_polar": false, "nearest_neighbours_Å": {"Hg–Te": 2.63, "Na–Te": 3.11, "Fr–Te": 4.01}, "neighbours": {"Fr": "8 Te (2 at 4.01, 4 at 4.10 and 2 at 4.11 Å) [FrTe₈ cube]", "Na": "4 Te at 3.11 Å [NaTe₄ tetrahedron, angles 103 to 114°]", "Hg": "2 Te at 2.63 Å (180° apart)", "Te": "1 Hg at 2.63 Å, 2 Na at 3.11 Å and 4 Fr (1 at 4.01, 2 at 4.10 and 1 at 4.11 Å)"}, "shortest_distances_of_other_pairs_Å": {"Na–Na": 3.51, "Hg–Hg": 3.51, "Na–Hg": 3.89}, "lowest_mixture_of_other_formulas": [{"formula": "Fr2Hg3Te4", "space_group": "Ibam", "share_of_atoms": 0.6, "formation_energy_eV_per_atom": -0.606, "structure_is_by_analogy": true}, {"formula": "Na2Te", "space_group": "Fm-3m", "share_of_atoms": 0.2, "formation_energy_eV_per_atom": -1.104, "structure_is_from": "the Materials Project"}, {"formula": "FrNaTe", "space_group": "P4/nmm", "share_of_atoms": 0.2, "formation_energy_eV_per_atom": -1.198, "structure_is_by_analogy": true}], "energy_above_that_mixture_meV_per_atom": -20}, "notes_on_the_results": {"notes": ["Through its 4 Te, Na shares edges with 2 Na. That count leaves out Fr and Hg.", "The formation energy is relative to bcc Fr (a calculated form, as the solid has never been made), bcc Na, solid Hg and trigonal Te.", "The relaxed crystal is itself among the listed phases, one built by analogy with a form of CsNaHgTe₂.", "No moments survive from a start with parallel spins.", "The band gap is indirect, from the zone-boundary point k = (0, 0, 0.5) to Γ. The least direct gap lies at a point near k = (0.36, 1, 0.5). Here k is in the reciprocal axes of the conventional cell."]}, "run_times": {"relaxation_and_ground_state": ["The learned potential PET-MAD, first guess at the structure, which DFT may not use (10 atoms): 14 s on 4 vCPUs (AMD EPYC).", "r²SCAN+rVV10 single point, 2 runs (10 atoms): 43 s (16 k-points) and 2.3 min (36 k-points, spin-polarised) on 4 vCPUs (Intel Xeon).", "r²SCAN+rVV10 relaxation, 2 runs (10 atoms): 29 s (120 k-points, 2 steps) and 81 s (36 k-points, 10 steps) on 16 vCPUs (Intel Xeon).", "r²SCAN+rVV10 single point with band energies, 2 runs (10 atoms, 36 k-points): 9 s (bands at 32 k-points) and 20 s (bands at 52 k-points) on 16 vCPUs.", "r²SCAN+rVV10 single point with band energies (10 atoms, 36 k-points, bands at 31 k-points): 68 s on 4 vCPUs (Intel Xeon).", "r²SCAN+rVV10+SOC single point with band energies, 2 runs (10 atoms, 16 k-points): 40 s (bands at 12 k-points) and 3.2 min (with a search for the band edges over many further k-points) on 16 vCPUs (AMD EPYC).", "Together these used 2.0 vCPU-hours."]}}